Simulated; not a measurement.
{"formula": "RbGdTe2", "space_group": "R-3m", "property": "electric field gradients and quadrupole couplings", "method": {"name": "r²SCAN+rVV10", "program": "dft", "known_error": "In our tests on 74 crystals, none a known magnet or with a U, 83 quadrupole couplings lay typically 10% from the measured ones, but small ones can be far off, and in four salts with nearly degenerate d orbitals Fe's Mössbauer splittings were mostly 1.6 to 3 times too large."}, "notes": ["The gradients are for atoms at rest. Vzz is the tensor's principal value of largest size. A coupling is the size of eQVzz/h, for the isotope's tabulated quadrupole moment Q (Stone, IAEA, INDC(NDS)-0833, 2021).", "Spin–orbit coupling is left out, which can move the gradients at and beside Gd and Te. In our tests it moved some heavy elements' by next to nothing, and Bi's in Bi₂Se₃ by over half.", "The gradient at Gd is less sure than the known error says: in our tests on three metals, Gd's was 0.4 to 1.6 times the measured one.", "The gradients are those of the magnetic state, whose order, uneven filling of the orbitals or slight distortion can give a site a gradient or an asymmetry that the structure's symmetry forbids. Where it makes a site's atoms differ, the largest is given. An NQR line leaves out the hyperfine field of that order, which would split it.", "The remaining notes are on the crystal's structure and ground state.", "The gap in r²SCAN+rVV10 is typically 20 to 30% too narrow, by our tests.", "With spin–orbit coupling a gap in r²SCAN+rVV10 is usually too narrow, so it needn't be nearer the real one than the gap without.", "r²SCAN+rVV10 can choose the wrong magnetic order, or give one to a crystal that really has none."], "values": {"sites": {"Rb": {"Vzz_1e21_V_per_m2": -3.3, "asymmetry": 0.0, "Vzz_axis": "along c", "isotope": "87Rb", "quadrupole_coupling_size_MHz": 10.7, "highest_NQR_line_MHz": 5.33}, "Gd": {"Vzz_1e21_V_per_m2": 0.86, "asymmetry": 0.08, "isotope": "155Gd", "quadrupole_coupling_size_MHz": 26.5, "highest_NQR_line_MHz": 13.3}, "Te": {"Vzz_1e21_V_per_m2": -0.31, "asymmetry": 0.09}}}, "structure": {"cell": {"a": 4.526, "c": 25.294}, "sites": [["Rb", "3a", 0, 0, 0], ["Gd", "3b", 0, 0, 0.5], ["Te", "6c", 0, 0, 0.2345]], "relaxed_in": "r²SCAN+rVV10", "starting_structure": "a calculated one from the Alexandria database"}, "ground_state": {"method": "r²SCAN+rVV10", "program": "dft", "energy_above_hull_meV_per_atom": 0, "magnetic_order": "antiferromagnetic"}, "run_times": {"this_property": ["r²SCAN+rVV10 single point with electric field gradients (8 atoms, 128 k-points, spin-polarised): 23 s on 16 vCPUs (Intel Xeon)."]}}